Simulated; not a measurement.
{"formula": "ErPO4", "space_group": "I4_1/amd", "property": "band gap under pressure", "method": {"name": "r²SCAN, from cells of slightly less and more volume with the shape and atoms relaxed, at 0 K", "program": "our DFT code", "known_error": "In our tests of r²SCAN on nine mostly stiff crystals without moments, the gap's dE/d ln V was on average 1.0 eV from the measured one and its dE/dP 7 meV per GPa, though a soft crystal's error per GPa can be many times that; none of those tests used our PAW files with 4f in the core."}, "notes": ["With 4f held in the core, the band edges are those of the other electrons, and the real crystal may have a 4f level between them.", "The remaining notes are on the crystal's structure and ground state.", "Er is calculated as trivalent, with its 4f electrons held in the core, so their moment and levels are left out. Its PAW file is pslibrary's, regenerated with an added f projector that was set by agreement with VASP.", "The gap in r²SCAN is usually too narrow, but the 4f levels that are left out, above all Pr's and Tb's, can really lie inside a wide gap, and make the real one narrower still."], "caution": "Some of these results are doubtful; see the notes after them.", "values": {"gap_slope_with_pressure_meV_per_GPa": null, "gap_slope_with_log_volume_eV": null, "least_direct_gap_slope_with_log_volume_eV": -8.02, "hydrostatic_bulk_modulus_GPa": 158}, "measured": ["The measured bulk modulus is 168 GPa (quoted by Han et al., Scientific Reports, 2020).", "Crystals usually soften as they warm, so a modulus that is measured at room temperature tends to lie below the true one at 0 K.", "Measured: bulk modulus 168 GPa."], "structure": {"origin_choice": 2, "cell": {"a": 6.835, "c": 5.971}, "sites": [["Er", "4a", 0, 0.75, 0.125], ["P", "4b", 0, 0.25, 0.375], ["O", "16h", 0, 0.0741, 0.2138]], "relaxed_in": "r²SCAN", "starting_structure": "a measured one from the Crystallography Open Database"}, "ground_state": {"method": "r²SCAN", "program": "our DFT code", "energy_above_hull_meV_per_atom": 0, "band_gap_eV": 6.94, "magnetic_order_without_4f_moments": "none"}, "notes_on_the_results": {"notes": ["With 2% less and more volume (steps of 0.02 in ln V), and the shape and atoms relaxed, the pressure changes by +3.34 and −2.97 GPa, which is a bulk modulus of 158 GPa. Each 1% of volume changes a by 0.41% and c by 0.17%.", "The r²SCAN gap changes by +124 meV when squeezed and by −160 meV when stretched. Those make no single slope, as the bottom of the conduction bands moves to another k-point when squeezed. The squeezed side alone gives a dE/d ln V of −6.22 eV and the stretched side −7.99, and neither counts as a result.", "The least direct gap changes by +161 meV when squeezed and by −160 meV when stretched, so its dE/d ln V is −8.02 eV and its dE/dP is 50.8 meV per GPa.", "The remaining notes are on the crystal's structure and ground state.", "Learned potentials relaxed some other structures of this formula and put them higher, and DFT didn't calculate them, so one may still be lower."]}, "run_times": {"this_property": ["Our DFT code, r²SCAN relaxation in a fixed cell, 5 runs (12 atoms, 256 k-points): from 6 s (1 step) to 10 s (3 steps) on 16 vCPUs (AMD EPYC), summing to 41 s.", "Our DFT code, r²SCAN single point with band energies, 3 runs (12 atoms, 4×4×4 k-mesh): from 7 s to 9 s (both of those: bands at 38 k-points) on 4 vCPUs (AMD EPYC), summing to 25 s.", "Together these used 13 vCPU-minutes."]}}